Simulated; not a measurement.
{"formula": "KCdBr2Cl", "space_group": "P2_1/m", "property": "orbital make-up of the electronic states", "method": {"name": "r²SCAN+rVV10, with Löwdin's projections of the states", "program": "our DFT code", "known_error": "In our tests on 61 crystals, our DFT code and VASP agreed within 0.05 eV on a centre and 1 point on a share nine times in ten, but another choice of orbitals often changes a share by 10 to 60% of itself, and typically moves a centre by 0.1 eV, or by 0.3 for an early metal's d and 0.7 for a metal's p."}, "notes": ["Our DFT code projects the states on free atoms' orbitals, made orthogonal by Löwdin's method, and our own script averages over energy, so counts and shares are approximate.", "A shell's centre is the mean energy of the middle 80% of its filled states, over all its element's atoms, and its marks are the means around their 10% and 90% points. Its count includes its share of the bonds, so a formally empty shell has one too.", "In our tests against measurement (in arXiv:1505.05245 and arXiv:2007.11150), r²SCAN put the d states of Zn and Cd 1.6 to 3.2 eV too high.", "Energies are from the valence-band top, and states are counted down to −17 eV. A shell may have gaps between its marks, so its centre is a mean and needn't be a level. Weight in a distant band can pull a mark far out, and the centre too.", "The shares of the highest filled and the lowest empty state are means over any states that are degenerate with them. Those within 0.3 eV can differ, since a flatter band nearby can outweigh that state.", "These states are calculated without spin–orbit coupling, which would split Br 4p.", "The remaining notes are on the crystal's structure and ground state.", "The gap of a halide in r²SCAN+rVV10 is typically 25 to 35% too narrow, by our tests."], "caution": "Some of these results are doubtful; see the notes after them.", "values": {"filled_shells": {"K 3p": {"electrons_per_atom": 6.0, "centre_eV": -11.67, "lower_mark_eV": -11.7, "upper_mark_eV": -11.6}, "Cd 4d": {"electrons_per_atom": 10.0, "centre_eV": -6.96, "lower_mark_eV": -7.1, "upper_mark_eV": -6.8}, "Br 4p": {"electrons_per_atom": 5.7, "centre_eV": -1.4, "lower_mark_eV": -3.1, "upper_mark_eV": -0.3}, "Cl 3p": {"electrons_per_atom": 5.7, "centre_eV": -1.05, "lower_mark_eV": -2.5, "upper_mark_eV": -0.4}}, "shares_within_0.3_eV_of_the_valence_band_top_percent": {"Br 4p": 76, "Cl 3p": 20, "Cd 4d": 3, "the rest": 1}, "shares_within_0.3_eV_of_the_conduction_band_bottom_percent": {"Br 4p": 12, "Cl 3p": 5, "the rest": 83}, "shares_of_the_highest_filled_state_percent": {"Br 4p": 81, "Cl 3p": 16, "Cd 4d": 2, "the rest": 1}, "shares_of_the_lowest_empty_state_percent": {"Br 4p": 9, "Cl 3p": 4, "the rest": 87}}, "structure": {"cell": {"a": 8.568, "b": 4.187, "c": 8.387, "beta": 99.31}, "sites": [["K", "2e", 0.1962, 0.25, 0.36], ["Cd", "2e", 0.3457, 0.25, 0.8311], ["Br", "2e", 0.5986, 0.25, 0.3706], ["Br", "2e", 0.6743, 0.25, 0.9388], ["Cl", "2e", 0.0584, 0.25, 0.7137]], "relaxed_in": "r²SCAN+rVV10", "starting_structure": "a calculated one from the Alexandria database"}, "ground_state": {"method": "r²SCAN+rVV10", "program": "our DFT code", "energy_above_hull_meV_per_atom": 40, "magnetic_order": "none"}, "notes_on_the_results": {"notes": ["The highest energy at which K 3p holds most of the states is −11.49 eV, and the next band begins 4.30 eV above that.", "The rest of the states lies in shells that aren't named, such as most elements' outer s, or in no orbital, as between the atoms. At the conduction-band bottom it is so large that the named shells are a poor description. Most metals' empty p shells aren't projected on, so their neighbours' counts and shares take in part of that weight."]}, "run_times": {"this_property": ["Our DFT code, r²SCAN+rVV10 single point with density of states (10 atoms, 54 k-points, 637-point k-mesh for the density of states): 25 s on 16 vCPUs (Intel Xeon)."]}}